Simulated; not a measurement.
{"formula": "Sc3Co8Zn", "space_group": "R3m", "property": "relaxed structure and formation energy", "method": {"name": "r²SCAN", "program": "dft", "known_error": "On magnetic metals in our tests, it missed measured formation enthalpies by 0.08 eV per atom and volumes by 2% on average. Its competing phases and elements may have used any of our builds. Put on one zero, their energies agreed within 0.13 meV per atom in nine of ten, but about one magnetic run in fifty ended in another state."}, "notes": ["A learned potential took the relaxation's first steps, and DFT finished it. No distortion of lower symmetry was looked for, except any that an order of spins or orbitals brings, so the crystal may be unstable against one.", "The hull is built from a list of measured and predicted phases of these elements, in the same method. Most of those were relaxed by a learned potential and then loosely by DFT, which in a few left the potential's cell as it was.", "In our tests the cohesive energies of 22 transition metals missed by 0.4 eV per atom on average, and a compound carries its elements' errors in proportion.", "The states at the Fermi level are averaged over about 0.1 eV.", "A label such as Sc1 counts that element's sites, in the structure's order.", "The formation energy is relative to hcp Sc (ferromagnetic in r²SCAN, unlike the real metal; the moments lower that metal by about 40 meV per Sc atom), ferromagnetic fcc Co (lower in r²SCAN than its usual form) and hcp Zn.", "Our list of phases has no other structure of this formula, so none was compared.", "r²SCAN puts the magnetic metals Cr, Fe and Co too low in energy beside many of their compounds, so one that has been made can seem unstable, most of all where that element is among its competing phases. In our tests, the formation energies of CoSb, Co₂P, Zr₂Co, HfCo₂, FeGe, FeSi and Cr₃Si lay about 0.1 to 0.2 eV per atom above measured ones, but those of Pt's alloys with Cr or Fe (CrPt₃, FePt, FePt₃ and Fe₃Pt) lay about as far below.", "r²SCAN can give a metal moments that are too large, or that the real one lacks, and can choose the wrong order."], "caution": "Some of these results are doubtful; see the notes after them.", "values": {"formation_energy_eV_per_atom": -0.224, "energy_above_hull_meV_per_atom": 0, "cohesive_energy_eV_per_atom": 4.5, "band_gap_eV": 0.0, "states_at_fermi_level_per_eV_per_atom": 0.95, "unenhanced_sommerfeld_coefficient_mJ_per_K2_per_mol_of_atoms": 2.24, "density_g_per_cm3": 6.97, "volume_Å3_per_atom": 13.33, "magnetic_order": "ferromagnetic", "kind_of_order_is_decided_in_this_method": true, "net_moment_μB_per_formula_unit": 10.39, "dimensions_of_bonding": 3, "is_polar": true, "nearest_neighbours_Å": {"Co–Co": 2.38, "Sc–Co": 2.73, "Co–Zn": 2.76}, "neighbours": {"Sc1": "12 Co (3 at 2.73, 3 at 2.83 and 6 at 2.86 Å), 3 Zn at 2.92 Å and 1 Sc at 3.04 Å", "Sc2": "12 Co (3 at 2.84, 6 at 2.85 and 3 at 2.86 Å) and 4 Sc (3 at 3.01 and 1 at 3.04 Å)", "Sc3": "12 Co (6 at 2.78, 3 at 2.86 and 3 at 2.98 Å), 1 Zn at 2.87 Å and 3 Sc at 3.01 Å", "Co1": "6 Co (3 at 2.39 and 3 at 2.42 Å), 3 Zn at 2.82 Å and 3 Sc at 2.83 Å [icosahedron]", "Co2": "6 Co (3 at 2.42 and 3 at 2.44 Å) and 6 Sc (3 at 2.84 and 3 at 2.86 Å) [icosahedron]", "Co3": "6 Co at 2.41 to 2.44 Å, 1 Zn at 2.76 Å and 5 Sc (2 at 2.85, 2 at 2.86 and 1 at 2.98 Å) [icosahedron]", "Co4": "6 Co at 2.38 to 2.46 Å, 4 Sc (1 at 2.73, 2 at 2.78 and 1 at 2.86 Å) and 2 Zn at 2.85 Å [icosahedron]", "Zn": "12 Co (3 at 2.76, 3 at 2.82 and 6 at 2.85 Å) and 4 Sc (1 at 2.87 and 3 at 2.92 Å)"}, "lowest_mixture_of_other_formulas": [{"formula": "ScCo2", "space_group": "Fd-3m", "share_of_atoms": 0.667, "formation_energy_eV_per_atom": -0.275, "structure_is_from": "the Materials Project"}, {"formula": "Co", "share_of_atoms": 0.222}, {"formula": "ScZn3", "space_group": "Pnma", "share_of_atoms": 0.111, "formation_energy_eV_per_atom": -0.359, "structure_is_by_analogy": true}], "energy_above_that_mixture_meV_per_atom": -1}, "structure": {"cell": {"a": 4.841, "c": 23.645}, "sites": [["Sc", "3a", 0, 0, 0], ["Sc", "3a", 0, 0, 0.1287], ["Sc", "3a", 0, 0, 0.5094], ["Co", "3a", 0, 0, 0.3148], ["Co", "3a", 0, 0, 0.8162], ["Co", "9b", 0.1671, 0.8329, 0.3981], ["Co", "9b", 0.1642, 0.8358, 0.9004], ["Zn", "3a", 0, 0, 0.6308]], "relaxed_in": "r²SCAN", "before_relaxation": {"source": "a calculated one from the Open Quantum Materials Database", "space_group": "R3m", "cell": {"a": 4.821, "c": 23.651}, "sites": [["Sc", "3a", 0, 0, 0], ["Sc", "3a", 0, 0, 0.128], ["Sc", "3a", 0, 0, 0.5086], ["Co", "3a", 0, 0, 0.3158], ["Co", "3a", 0, 0, 0.8159], ["Co", "9b", 0.1674, 0.8326, 0.3987], ["Co", "9b", 0.1666, 0.8334, 0.9], ["Zn", "3a", 0, 0, 0.6302]]}}, "notes_on_the_results": {"notes": ["In a separate calculation of its elastic constants at 0 K, a strain lowered the structure's energy, so it came out mechanically unstable. These values are for it undistorted.", "The relaxed crystal is itself among the listed phases, one from OQMD."]}, "run_times": {"relaxation_and_ground_state": ["The learned potential PET-OMat, first guess at the structure, which DFT may not use (12 atoms): 8 s on 4 vCPUs (AMD EPYC).", "r²SCAN single point, 2 runs (12 atoms, spin-polarised): 45 s (64 k-points) and 46 s (256 k-points, light settings) on 4 vCPUs (AMD EPYC).", "r²SCAN single point (12 atoms, 256 k-points, spin-polarised, light settings): 2.1 min on 16 vCPUs (AMD EPYC).", "r²SCAN relaxation, 6 runs (spin-polarised): from 20 s (12 atoms, 256 k-points, 2 steps) to 39 s (24 atoms, 128 k-points, 6 steps) on 16 vCPUs (AMD EPYC), summing to 3.3 min.", "r²SCAN single point, 8 runs (12 atoms, 256 k-points, light settings): from 9 s to 43 s (spin-polarised) on 4 vCPUs (AMD EPYC), summing to 3.7 min.", "r²SCAN single point, 18 runs (spin-polarised): from 16 s (12 atoms, 500 k-points) to 51 s (24 atoms, 128 k-points, light settings) on 16 vCPUs (AMD EPYC), summing to 8.2 min.", "r²SCAN single point with band energies (12 atoms, 784 k-points, bands at 154 k-points, spin-polarised): 47 s on 16 vCPUs (AMD EPYC).", "Together these used 4.2 vCPU-hours."]}}